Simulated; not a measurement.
{"formula": "Ni4Zn3", "space_group": "R-3", "property": "relaxed structure and formation energy", "method": {"name": "r²SCAN", "program": "dft", "known_error": "On alloys and other crystals with few anions or none in our tests, it missed measured formation enthalpies by 0.05 eV per atom and volumes by 1.5% on average. Its competing phases and elements may have used any of our builds. Put on one zero, their energies agreed within 0.13 meV per atom in nine of ten, but about one magnetic run in fifty ended in another state."}, "notes": ["A learned potential took the relaxation's first steps, and DFT finished it. No distortion of lower symmetry was looked for, except any that an order of spins or orbitals brings, so the crystal may be unstable against one.", "The hull is built from a list of measured and predicted phases of these elements, in the same method. Most of those were relaxed by a learned potential and then loosely by DFT, which in a few left the potential's cell as it was.", "In our tests the cohesive energies of 22 transition metals missed by 0.4 eV per atom on average, and a compound carries its elements' errors in proportion.", "The states at the Fermi level are averaged over about 0.1 eV.", "A label such as Ni1 counts that element's sites, in the structure's order.", "The formation energy is relative to ferromagnetic fcc Ni and hcp Zn.", "Our list of phases has no other structure of this formula, so none was compared."], "caution": "Some of these results are doubtful; see the notes after them.", "values": {"formation_energy_eV_per_atom": -0.193, "energy_above_hull_meV_per_atom": 24, "cohesive_energy_eV_per_atom": 3.48, "band_gap_eV": 0.0, "states_at_fermi_level_per_eV_per_atom": 0.61, "unenhanced_sommerfeld_coefficient_mJ_per_K2_per_mol_of_atoms": 1.43, "density_g_per_cm3": 8.98, "volume_Å3_per_atom": 11.38, "magnetic_order": "none", "dimensions_of_bonding": 3, "is_polar": false, "nearest_neighbours_Å": {"Ni–Zn": 2.43, "Ni–Ni": 2.45}, "neighbours": {"Ni1": "8 Ni (6 at 2.45 and 2 at 2.46 Å) and 6 Zn at 2.81 Å", "Ni2": "6 Zn at 2.43 Å and 8 Ni (2 at 2.46 and 6 at 2.84 Å)", "Ni3": "7 Zn (3 at 2.44, 3 at 2.47 and 1 at 2.48 Å) and 7 Ni (1 at 2.45 and 6 at 2.82 to 2.85 Å)", "Zn": "9 Ni (8 at 2.43 to 2.48 and 1 at 2.81 Å) and 5 Zn (2 at 2.83, 1 at 2.85 and 2 at 2.86 Å)"}, "lowest_mixture_of_other_formulas": [{"formula": "NiZn", "space_group": "P4/mmm", "share_of_atoms": 0.857, "formation_energy_eV_per_atom": -0.254, "structure_is_from": "the Materials Project"}, {"formula": "Ni", "share_of_atoms": 0.143}], "energy_above_that_mixture_meV_per_atom": 24}, "structure": {"cell": {"a": 10.592, "c": 4.918}, "sites": [["Ni", "3a", 0, 0, 0], ["Ni", "3b", 0, 0, 0.5], ["Ni", "18f", 0.0471, 0.2376, 0.1647], ["Zn", "18f", 0.0466, 0.2353, 0.669]], "relaxed_in": "r²SCAN", "before_relaxation": {"source": "a calculated one from the Alexandria database", "space_group": "R-3", "cell": {"a": 10.756, "c": 4.991}, "sites": [["Ni", "3a", 0, 0, 0], ["Ni", "3b", 0, 0, 0.5], ["Ni", "18f", 0.0472, 0.2377, 0.1651], ["Zn", "18f", 0.0466, 0.2352, 0.6697]]}}, "notes_on_the_results": {"notes": ["In a separate calculation of its elastic constants at 0 K, a strain lowered the structure's energy, so it came out mechanically unstable. These values are for it undistorted.", "The relaxed crystal is itself among the listed phases, one from Alexandria.", "No lower state came from starting with parallel or opposed spins."]}, "run_times": {"relaxation_and_ground_state": ["The learned potential PET-OMat, first guess at the structure, which DFT may not use (14 atoms): 9 s on 4 vCPUs (Intel Xeon).", "r²SCAN single point, 3 runs (14 atoms): from 12 s (250 k-points, light settings) to 21 s (80 k-points, spin-polarised) on 4 vCPUs (AMD EPYC), summing to 47 s.", "r²SCAN single point, 7 runs: from 10 s (14 atoms, 250 k-points, spin-polarised, light settings) to 59 s (28 atoms, 128 k-points, spin-polarised, light settings) on 16 vCPUs (AMD EPYC), summing to 3.1 min.", "r²SCAN relaxation, 2 runs (14 atoms): 13 s (256 k-points, 5 steps) and 18 s (640 k-points, 4 steps) on 16 vCPUs (AMD EPYC).", "r²SCAN single point with band energies (14 atoms, 320 k-points, bands at 240 k-points): 19 s on 16 vCPUs (AMD EPYC).", "Together these used 67 vCPU-minutes."]}}